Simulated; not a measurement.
{"material": "GaN with La on 33.3% of the cation sites, as a (0001) film at +1% biaxial strain", "series": ["GaN with 16 X on cation sites, in a cell of 48 formula units, as a film at +1% strain: the element X changes", "GaN with n La on cation sites, in a cell of 48 formula units, as a film at +1% strain: the number n changes", "GaN with 16 La on cation sites, in a cell of 48 formula units, as a film: the strain changes"], "method": "Plane-wave PAW DFT in our DFT code, with static nuclei, in a neutral periodic cell of 48 formula units, Ga32La16N48. Structures were searched with the learned potential PET-MAD, which also proposed the steps, and relaxed on r²SCAN+rVV10's forces at the k-point (¼, ¼, ¼). Values in r²SCAN, PBEsol and LDA are each relaxed again in that functional, on its own lattice, and HSE06's are single points on the r²SCAN+rVV10 structures. Energies, gaps and charges are taken on four k-points that include Γ, after a search for lower electronic states, which also tries spin in the main method, and in the others if the gap is narrow. A gap is between the last filled and the first empty level there, a defect's included. The smooth cutoff is centred at 570 eV, or 510 eV in HSE06. The film is a bulk cell with no surfaces, whose plane is held at this strain from the same composition's stress-free wurtzite phase (positive is tensile). Its height is free. The cations are in one fixed quasi-random arrangement. Coordinations are Hoppe's effective ones, with their weighted bond lengths. The layered structure is the wurtzite's own cell, relaxed with each column's mean buckling held at zero, so it needn't be a minimum. Two cells' levels are lined up by the mean electrostatic potential at their N atoms. There is no vibrational, surface or interface energy.", "known_errors": ["The checks against measurements give mean differences, for r²SCAN+rVV10 unless another method is named. Our marks were set beforehand. A value's is in brackets, and changes between compositions or stresses have to be within 50% of their size, with 80% going the right way.", "The lattice constant a, against AlScN and GaScN films: 0.8% off on 13 values (mark 1%); the changes are 31% off; 9 of 9 go the right way. This met our marks.", "The ratio c/a, against AlScN, AlBN, GaScN and ZnMgO films: 0.9% off on 20 values (mark 1.5%); the changes are 33% off; 12 of 12 go the right way. This met our marks.", "The HSE06 gap, against AlScN, AlBN, AlYN and ZnMgO films: 12% off on 13 values (mark 10%); the changes are 39% off; 7 of 8 go the right way. This missed our marks.", "The dopant's share past which rock salt is lower than wurtzite, against where it first appears in films: 33% off on 4 values (mark 25%). This missed our marks. It's 49% against 35 to 40% in AlScN, 37% against 58% in ZnMgO, and 19% against 30% in AlCrN.", "Other dopants weren't checked, nor the effects of vacancies or strain.", "VASP's r²SCAN+rVV10 differs by 1% on 7 energies (of 339 meV per formula unit on average).", "In undoped crystals, on 33 energies (of 350 meV per formula unit on average), the differences from the RPA are 3% for r²SCAN+rVV10, 5% for r²SCAN, 9% for PBEsol, 6% for LDA and 4% for HSE06.", "A doped cell's stress-free phases are searched twice, the second time harder. So a lower form may remain.", "Another quasi-random arrangement of the dopants changed 36 energies between phases by 5% on average, and 27 meV per formula unit at most."], "energy_over_the_wurtzite_phase_meV_per_formula_unit": {"layered hexagonal (held flat)": {"r²SCAN+rVV10": 301.4, "r²SCAN": 281.0, "PBEsol": 284.4, "LDA": 305.4, "HSE06": 285.5, "methods_agree_on_the_sign": "yes"}}, "lowest_of_these": {"r²SCAN+rVV10": "wurtzite", "r²SCAN": "wurtzite", "PBEsol": "wurtzite", "LDA": "wurtzite", "HSE06": "wurtzite"}, "changes": {"from": "GaN with La on 33.3% of the cation sites, as a (0001) film at 0% biaxial strain", "the layered hexagonal (held flat) phase's energy over the wurtzite phase's, in meV per formula unit": {"r²SCAN+rVV10": -5.6, "r²SCAN": -3.6, "PBEsol": -5.0, "LDA": -5.3, "HSE06": -1.7, "methods_agree_on_the_sign": "too close to tell"}, "the wurtzite phase's gap, in eV": {"r²SCAN+rVV10": -0.02, "r²SCAN": -0.03, "PBEsol": -0.02, "LDA": -0.02, "HSE06": -0.02, "methods_agree_on_the_sign": "too close to tell"}, "the wurtzite phase's last filled and first empty levels, in eV": {"HSE06": [-0.01, -0.03]}}, "phases": {"wurtzite": {"search": "PET-MAD relaxed 17 starts, of which 17 kept this phase, and r²SCAN+rVV10 refined 2.", "r²SCAN+rVV10": {"a_A": 3.466, "c_A": 5.467, "c_over_a": 1.577, "mean_u": 0.3849, "least_and_most_buckling_of_a_column_A": [0.22, 0.86], "volume_per_cation_site_A3": 28.43, "by_element": {"Ga": {"coordination": 3.9, "bond_A": 1.987, "bader_charge_e": 1.58}, "La": {"coordination": 4.1, "bond_A": 2.381, "bader_charge_e": 1.83}, "N": {"coordination": 3.2, "bond_A": 2.025, "bader_charge_e": -1.67}}, "mean_stress_in_the_plane_GPa": 1.8}, "r²SCAN": {"a_A": 3.479, "c_A": 5.48}, "PBEsol": {"a_A": 3.465, "c_A": 5.452}, "LDA": {"a_A": 3.428, "c_A": 5.411}, "gap_eV": {"r²SCAN+rVV10": 1.48, "r²SCAN": 1.49, "PBEsol": 1.1, "LDA": 1.18, "HSE06": 2.27}}, "layered hexagonal (held flat)": {"r²SCAN+rVV10": {"a_A": 3.466, "c_A": 5.83, "c_over_a": 1.682, "mean_u": 0.5, "least_and_most_buckling_of_a_column_A": [0.0, 0.0], "volume_per_cation_site_A3": 30.32, "by_element": {"Ga": {"coordination": 3.3, "bond_A": 1.92, "bader_charge_e": 1.55}, "La": {"coordination": 4.0, "bond_A": 2.393, "bader_charge_e": 1.87}, "N": {"coordination": 2.5, "bond_A": 1.937, "bader_charge_e": -1.66}}, "mean_stress_in_the_plane_GPa": -0.8}, "r²SCAN": {"a_A": 3.479, "c_A": 5.883}, "PBEsol": {"a_A": 3.465, "c_A": 5.798}, "LDA": {"a_A": 3.428, "c_A": 5.754}, "gap_eV": {"r²SCAN+rVV10": 1.11, "r²SCAN": 1.08, "PBEsol": 0.81, "LDA": 0.91, "HSE06": 1.85}, "last_filled_and_first_empty_levels'_shifts_from_the_wurtzite_phase_eV": {"HSE06": [0.29, -0.13]}}}, "r²SCAN+rVV10_structure_of_the_wurtzite_phase": {"cell_A": [[10.397, 0.0, 0.0], [0.0, 12.005, 0.0], [0.0, 0.0, 10.934]], "fractional_positions": {"Ga": "0.9988 0.0235 0.9911; 0.1686 0.2409 0.9959; 0.9972 0.1532 0.2401; 0.9943 0.0180 0.5009; 0.1376 0.2609 0.4985; 0.9873 0.1732 0.7459; 0.1573 0.4116 0.7512; 0.9951 0.6773 0.2742; 0.1576 0.9335 0.2677; 0.9832 0.4974 0.5200; 0.9844 0.6720 0.7496; 0.1534 0.9196 0.7558; 0.3295 0.1688 0.2658; 0.5124 0.4033 0.2615; 0.5230 0.2486 0.4792; 0.3325 0.4956 0.0134; 0.4965 0.7402 0.9937; 0.5302 0.9196 0.2605; 0.5229 0.7487 0.5067; 0.5154 0.9024 0.7406; 0.8255 0.2451 0.9791; 0.6807 0.1520 0.2644; 0.6890 0.9917 0.4996; 0.8334 0.2479 0.5068; 0.6743 0.1570 0.7275; 0.8286 0.4119 0.7397; 0.6444 0.4978 0.9905; 0.8508 0.9221 0.2638; 0.6847 0.5027 0.5098; 0.8297 0.7504 0.5141; 0.6755 0.6673 0.7404; 0.8456 0.9267 0.7389", "La": "0.1516 0.4028 0.2341; 0.9794 0.4890 0.9740; 0.1206 0.7665 0.0184; 0.1520 0.7679 0.5014; 0.3395 0.9899 0.0133; 0.5102 0.2635 0.0249; 0.3606 0.0102 0.4837; 0.3161 0.1575 0.7332; 0.5194 0.4008 0.7422; 0.3528 0.6773 0.2396; 0.3318 0.4823 0.4880; 0.3405 0.6715 0.7618; 0.6728 0.0084 0.9950; 0.8284 0.4007 0.2592; 0.7957 0.7665 0.9900; 0.6893 0.6642 0.2542", "N": "0.0027 0.0004 0.1829; 0.1659 0.2109 0.1755; 0.9868 0.1736 0.4288; 0.1211 0.4153 0.4460; 0.0014 0.0135 0.6826; 0.1274 0.2625 0.6793; 0.9975 0.1814 0.9300; 0.1851 0.4015 0.9500; 0.9814 0.5375 0.1878; 0.1547 0.7688 0.2483; 0.9681 0.6524 0.4534; 0.1487 0.9569 0.4389; 0.9937 0.5004 0.7097; 0.1392 0.7593 0.7264; 0.9649 0.6687 0.9220; 0.1463 0.9464 0.9301; 0.3482 0.0008 0.2412; 0.5099 0.2345 0.2418; 0.3190 0.2151 0.4396; 0.5452 0.4088 0.4397; 0.3332 0.9574 0.6997; 0.5176 0.2162 0.6543; 0.3285 0.1721 0.9443; 0.4817 0.4359 0.9447; 0.3543 0.4726 0.2043; 0.5319 0.7830 0.1636; 0.3574 0.6818 0.4650; 0.5479 0.8985 0.4354; 0.3124 0.4817 0.6986; 0.5333 0.7528 0.6802; 0.3251 0.6618 0.9956; 0.5146 0.8836 0.9152; 0.6860 0.9989 0.2158; 0.8317 0.2179 0.1648; 0.6844 0.1575 0.4425; 0.8327 0.4107 0.4739; 0.6774 0.9949 0.6837; 0.8296 0.2478 0.6850; 0.6731 0.1781 0.9037; 0.7840 0.3994 0.9205; 0.6470 0.4790 0.1685; 0.8668 0.7736 0.1999; 0.6776 0.6624 0.4633; 0.8495 0.9157 0.4487; 0.6940 0.5144 0.6840; 0.8332 0.7597 0.6954; 0.6307 0.6458 0.9190; 0.8607 0.9414 0.9151"}}, "run_times": ["one phase's search with PET-MAD, and its r²SCAN+rVV10 relaxations in our DFT code (96 atoms): 248 s on 4 vCPUs (AMD EPYC).", "one phase's search with PET-MAD, and its r²SCAN+rVV10 relaxations in our DFT code (96 atoms): 198 s on 8 vCPUs (AMD EPYC).", "one phase's r²SCAN+rVV10 relaxations in our DFT code as a clamped film, with starts and steps from PET-MAD (96 atoms): 277 s on 8 vCPUs (AMD EPYC).", "one route's r²SCAN+rVV10 relaxations and elastic bands in our DFT code, with starts and steps from PET-MAD (96 atoms): 4,446 s on 8 vCPUs (Intel Xeon).", "r²SCAN+rVV10 single points in our DFT code, with a search for lower electronic states and Bader charges (96 atoms): 1,173 s on 8 vCPUs (Intel Xeon).", "the phases, bands and saddle relaxed again in r²SCAN, in our DFT code, with steps from PET-MAD (96 atoms): 2,420 s on 8 vCPUs (Intel Xeon).", "r²SCAN single points in our DFT code, with a search for lower electronic states (96 atoms): 110 s on 8 vCPUs (Intel Xeon).", "the phases, bands and saddle relaxed again in PBEsol, in our DFT code, with steps from PET-MAD (96 atoms): 918 s on 8 vCPUs (Intel Xeon).", "PBEsol single points in our DFT code, with a search for lower electronic states (96 atoms): 99 s on 8 vCPUs (Intel Xeon).", "the phases, bands and saddle relaxed again in LDA, in our DFT code, with steps from PET-MAD (96 atoms): 1,229 s on 8 vCPUs (Intel Xeon).", "LDA single points in our DFT code, with a search for lower electronic states (96 atoms): 101 s on 8 vCPUs (AMD EPYC).", "HSE06 single points in our DFT code, with a search for lower electronic states (96 atoms): 4,846 s on 16 vCPUs (Intel Xeon)."]}